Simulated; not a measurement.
{"step": "Ge–H + H in a bond of the channel → bare Ge + H₂, in a cell of charge −1", "site": "a dangling bond on Ge, backed by two Si and one Ge", "place": "0.9 Å into the Si₀.₅Ge₀.₅ from interface 1, relaxed Si₀.₅Ge₀.₅(001) under SiO₂", "stack": "SiO₂ on relaxed Si₀.₅Ge₀.₅(001)", "series": ["H that takes the H off one passivated site (at H106, a dangling bond on Ge, backed by two Si and one Ge) in a stack of SiO₂ on relaxed Si₀.₅Ge₀.₅(001), by that H", "the step X–H + H in a bond of the channel → bare X + H₂, in a cell of charge −1 (X is the site's own atom), at the dangling bonds in a stack of SiO₂ on relaxed Si₀.₅Ge₀.₅(001)", "X–H + H in a bond of the channel → bare X + H₂, in a cell of charge −1 (X is the site's own atom), at the dangling bond that H106 leaves in a stack of SiO₂ on relaxed Si₀.₇₅Ge₀.₂₅(001), and in stacks of the same bonding, by the channel's share of Ge"], "model": "The clean cell has 212 atoms and is 11.1 × 11.1 Å in the plane. It repeats 18 Å of Si₀.₅Ge₀.₅ and 12 Å of amorphous SiO₂, with no vacuum. In the plane the Si₀.₅Ge₀.₅ has r²SCAN's lattice constant (a = 5.550 Å). The alloy is ordered, but its atoms that bond to the film's anions are all Si, and those that bear H are Ge. Its band edges are those of a 16-atom cell, which in r²SCAN lay within 0.06 eV (about 10% of the gap) of the mean of six random 64-atom ones. The film is one small, fully bonded network of about 2.2 g/cm³, which stands in for the glass. The channel's atoms with one, two and three bonds to O number 5, 2 and 1 at interface 1, and 4, 3 and 2 at interface 2. The cell is one of 48 networks that were annealed by switching bonds under a model of springs, with four H atoms on chosen sorts of site. The learned potential PET-MAD relaxed the lowest, and r²SCAN chose among eight for a low energy, a clean gap, a small field in the channel and a usual density. The cell was aged until 47 anneals and pushes with PET-MAD proposed nothing that r²SCAN put 0.01 eV lower. r²SCAN then relaxed its atoms and its period. A real interface has many local structures, and this is only one.", "method": "Plane-wave PAW DFT in our DFT code, with waves that fade out about a cutoff of 510 eV and end at 561, the one k-point (¼, ¼, ¼) and 0.01 eV of Gaussian smearing. A model of springs sketched routes for this step, with its possible partners and the sides from which they meet. A learned potential followed those, and proposed 4 routes. The meta-GGA r²SCAN took a single point at each one's top, and relaxed the ends of the lowest 3, with all atoms free in a fixed lattice. It ran a climbing-image nudged elastic band of five inner images on 1 of them. The screened hybrid HSE06 then relaxed that route's ends and band again. The values in the double range-separated hybrid HISS are single points on HSE06's structures. A charge's periodic images are removed by this study's own solution of Komsa and Pasquarello's model for layered dielectrics. A band edge is the bulk's in the same functional, lined up by the potential in its layer. Every functional's start, top and end were solved with a search for lower electronic states. This is one step at one site of one model, and another mechanism can be lower. The energies have no vibrations, tunnelling or temperature.", "known_errors": "Against 10 measured activation energies of H₂'s reaction with dangling bonds and of the H's loss, with zero-point terms, HSE06 was 0.35 eV off on average (16% of their size). That missed our marks, but beat predicting no change between like cases. The others' mean misses were: HISS 0.36 eV (17%), r²SCAN 0.39 eV (18%). At the Si and Ge of a channel, its barriers counted from H₂ in the gas were on average 0.33 eV too low (21%), and its energies to free an H atom 0.48 eV too high (18%). Some of the measured barriers count from H₂ dissolved in the oxide, which could move that first error by 0.1 eV (6%) either way. Those are all in Si, SiGe, SiC or SiO₂, and no other material's, passivant's or step's energy was checked. This stack's HSE06 barrier for electrons from Si₀.₅Ge₀.₅ into amorphous SiO₂, as a mean over its interfaces, is 0.82 eV (27%) under one laboratory's measurement. In 162 cases drawn at random, a wider search from another seed found a top over 0.1 eV lower in r²SCAN for 11, by up to 1.05 eV (65% of its barrier). In 124 cases, VASP's r²SCAN barrier on the same structures differed by 0.01 eV on average (0.9%). A site alone was relaxed once from the clean stack's structure, with no search for lower forms. ", "notes": ["In HSE06 and r²SCAN H214 starts on Si97 alone, and not midway in a bond."], "conventions": "The reaction energy is the end's less the start's. Each is this route's own local minimum, with the reactants or the products side by side, and their lowest form can lie well under it. Atoms keep their numbers in the clean stack, but for added ones and the site's own H, which follow those, and z runs across the layers. Each near atom is given in one periodic image, so a bond may cross the cell's edge. An IAO charge is an atom's charge in our DFT code's intrinsic atomic orbitals. This thin cell's gap is wider than the bulk's, so it can hold a carrier on atoms that it would leave in a thick layer.", "bonds_in_HSE06": {"broken": ["Si97–H214", "Ge102–H213"], "formed": ["H213–H214"]}, "barrier_eV": {"HSE06": 0.45, "HISS": 0.58, "r²SCAN": 0.41}, "reverse_barrier_eV": {"HSE06": 0.32, "HISS": 0.42, "r²SCAN": 0.26}, "reaction_energy_eV": {"HSE06": 0.13, "HISS": 0.16, "r²SCAN": 0.15}, "eV over the neutral dangling bond alone, H₂ in the gas and an electron at the conduction edge of Si₀.₅Ge₀.₅": {"start": {"HSE06": -0.17, "HISS": -0.23, "r²SCAN": -0.12}, "top": {"HSE06": 0.28, "HISS": 0.36, "r²SCAN": 0.29}, "end": {"HSE06": -0.04, "HISS": -0.07, "r²SCAN": 0.03}}, "agreement_of_the_functionals": {"spread_of_the_barrier": "0.17 eV, or 38% of HSE06's barrier", "all_give_the_reaction_energy_one_sign": true}, "paths": {"HSE06": {"distance_along_it_angstrom": [0.0, 0.5, 1.17, 1.72, 2.16, 2.73, 3.2], "uncorrected_energy_eV": [0.0, 0.07, 0.45, 0.38, 0.27, 0.16, 0.13], "lengths_angstrom": {"Ge89–H214": [2.87, 2.82, 2.81, 2.85, 2.95, 3.05, 2.95], "Si97–H214": [1.5, 1.51, 1.85, 2.18, 2.44, 2.69, 2.73], "Ge102–H213": [1.53, 1.56, 1.98, 2.17, 2.25, 2.34, 2.41], "H213–H214": [1.55, 1.4, 0.83, 0.76, 0.76, 0.75, 0.75]}}, "r²SCAN": {"distance_along_it_angstrom": [0.0, 0.59, 1.19, 1.47, 2.08, 2.46, 2.91], "uncorrected_energy_eV": [0.0, 0.19, 0.41, 0.39, 0.24, 0.17, 0.15], "lengths_angstrom": {"Ge89–H214": [2.87, 2.8, 2.79, 2.79, 2.94, 3.01, 2.97], "Si97–H214": [1.5, 1.56, 1.93, 2.11, 2.51, 2.67, 2.73], "Ge102–H213": [1.53, 1.65, 2.04, 2.12, 2.25, 2.32, 2.39], "H213–H214": [1.54, 1.2, 0.81, 0.78, 0.75, 0.75, 0.75]}}}, "hydrogen's_vibrations_in_r²SCAN": {"moving_atoms_with_all_others_held": ["H213", "H214"], "harmonic_modes_per_cm": {"start": [591, 636, 648, 960, 1913, 2057], "top": ["163i", 448, 714, 759, 933, 3074], "end": [284, 391, 511, 598, 646, 4235]}, "zero_point_energy_to_add_eV": {"barrier": {"H": -0.054, "D": -0.039}, "reverse_barrier": {"H": -0.046, "D": -0.032}, "reaction_energy": {"H": -0.009, "D": -0.006}}}, "rates": {"about": "Estimates as (kT/h) exp(−barrier/kT), with any zero-point term above, and with no entropy or tunnelling. They are for atoms that already lie as at that end, so the supply of a reactant isn't in them. A barrier under 0.15 eV has none, nor has a path with no top between its ends, or an end that is held or that lies over a dip. The isotope ratio is from the harmonic partition functions of the modes above. An error of 0.1 eV is a factor of 18 at 125 °C, and of 6 at 400 °C.", "forward at 125 °C": {"log10_per_second": {"HSE06": 7.9, "HISS": 6.3, "r²SCAN": 8.4}, "spread_in_decades": 2.1, "rate_over_that_with_D_for_every_moving_H": 1.6}, "forward at 400 °C": {"log10_per_second": {"HSE06": 10.2, "HISS": 9.2, "r²SCAN": 10.5}, "spread_in_decades": 1.3, "rate_over_that_with_D_for_every_moving_H": 1.4}, "reverse at 125 °C": {"log10_per_second": {"HSE06": 9.5, "HISS": 8.2, "r²SCAN": 10.2}, "spread_in_decades": 2.0, "rate_over_that_with_D_for_every_moving_H": 2.1}, "reverse at 400 °C": {"log10_per_second": {"HSE06": 11.1, "HISS": 10.3, "r²SCAN": 11.5}, "spread_in_decades": 1.2, "rate_over_that_with_D_for_every_moving_H": 1.9}}, "electrons_in_HSE06": {"gap of Si₀.₅Ge₀.₅, eV": 0.93, "start": {"iao_charges": {"H213": -0.02, "H214": -0.17, "Ge102": -0.07, "Ge89": -0.14, "Si97": 0.55}, "localised orbitals over the valence edge of Si₀.₅Ge₀.₅": [{"eV": -0.02, "spin": "both", "filling": 1.0, "largest_shares": {"Ge100": 0.17, "Si97": 0.08, "H214": 0.07, "Si90": 0.07}}]}, "top": {"iao_charges": {"H213": 0.06, "H214": -0.1, "Ge102": -0.29, "Ge89": -0.14, "Si97": 0.56}, "localised orbitals over the valence edge of Si₀.₅Ge₀.₅": [{"eV": 0.28, "spin": "both", "filling": 1.0, "largest_shares": {"Ge102": 0.24, "H214": 0.09, "H213": 0.09, "Si94": 0.05}}]}, "end": {"iao_charges": {"H213": 0.0, "H214": -0.01, "Ge102": -0.34, "Ge89": -0.14, "Si97": 0.58}, "localised orbitals over the valence edge of Si₀.₅Ge₀.₅": [{"eV": 0.05, "spin": "both", "filling": 1.0, "largest_shares": {"Ge102": 0.36, "Si94": 0.07, "H213": 0.07, "Ge91": 0.06}}]}}, "ends_in_HSE06": {"start": [{"atom": "H213", "bonds_angstrom": {"Ge102": 1.531}}, {"atom": "H214", "bonds_angstrom": {"Si97": 1.501}}, {"atom": "Ge102", "bonds_angstrom": {"H213": 1.531, "Si105": 2.389, "Si94": 2.406, "Ge91": 2.478}, "bond_angles_degrees": [104.5, 105.1, 107.3, 107.4, 112.0, 119.7]}, {"atom": "Ge89", "bonds_angstrom": {"Si83": 2.369, "Si104": 2.381, "Si97": 2.397, "Ge86": 2.453}, "bond_angles_degrees": [97.2, 105.7, 105.9, 110.4, 115.7, 119.3]}, {"atom": "Si97", "bonds_angstrom": {"H214": 1.501, "O195": 1.736, "Ge89": 2.397, "Si90": 2.453, "Ge100": 2.631}}], "end": [{"atom": "H213", "bonds_angstrom": {"H214": 0.748}}, {"atom": "H214", "bonds_angstrom": {"H213": 0.748}}, {"atom": "Ge102", "bonds_angstrom": {"Si105": 2.438, "Si94": 2.44, "Ge91": 2.488}, "bond_angles_degrees": [98.4, 98.8, 105.4]}, {"atom": "Ge89", "bonds_angstrom": {"Si104": 2.384, "Si83": 2.391, "Si97": 2.395, "Ge86": 2.459}, "bond_angles_degrees": [92.1, 97.0, 108.6, 110.5, 117.1, 124.9]}, {"atom": "Si97", "bonds_angstrom": {"O195": 1.68, "Ge89": 2.395, "Ge100": 2.419, "Si90": 2.426}, "bond_angles_degrees": [92.1, 106.8, 109.8, 110.4, 114.1, 122.5]}]}, "near_atoms_in_HSE06_angstrom": {"start": {"H214": [0.09, 0.09, -0.02], "H213": [-0.98, 1.21, 0.01], "Si97": [1.12, -0.86, -0.56], "O195": [1.46, -1.41, 1.05], "O155": [1.74, 1.0, 1.85], "Ge102": [-1.95, 2.28, -0.51], "Ge89": [-0.46, -1.84, -2.07], "Si117": [2.45, -0.45, 1.87], "Si90": [2.19, 0.86, -1.94], "O178": [-1.84, -1.27, 2.49], "O212": [-3.33, -1.0, 0.26], "Si133": [1.79, 2.58, 1.77], "O158": [0.3, 3.17, 1.68], "Si141": [-2.77, -2.03, 1.37], "O154": [-1.88, -3.17, 0.66], "Ge86": [-1.98, -0.39, -3.33], "O183": [3.88, -0.4, 1.14], "Si104": [-1.49, -3.63, -0.88], "Si94": [-3.38, 1.09, -2.04], "Ge91": [-0.54, 3.81, -1.86], "Ge100": [3.02, -2.65, -0.9], "H107": [3.4, -3.26, 0.45], "Si105": [-2.91, 3.57, 1.25], "Si83": [0.82, -3.17, -3.56], "O209": [-1.82, 4.66, 1.77], "O143": [-4.09, 4.35, 0.49]}, "top, those over 0.1 Å from the start": {"H214": [0.0, 0.0, 0.0], "H213": [-0.51, 0.65, -0.03], "Si97": [1.34, -1.06, -0.72], "O195": [1.41, -1.37, 0.96], "Ge102": [-1.79, 2.13, -0.41], "Ge100": [3.12, -2.75, -0.95]}, "end, those over 0.1 Å from the start": {"H214": [-0.73, -0.78, 0.7], "H213": [-1.03, -0.17, 0.38], "Si97": [1.48, -1.1, -0.87], "O195": [1.37, -1.27, 0.8], "O155": [1.68, 1.03, 1.76], "Ge102": [-1.61, 2.04, -0.37], "Si117": [2.38, -0.41, 1.72], "O178": [-1.96, -1.32, 2.59], "O183": [3.81, -0.39, 0.99], "Si94": [-3.27, 1.2, -1.95], "Ge100": [3.21, -2.79, -1.01], "Si105": [-2.85, 3.48, 1.16], "O143": [-4.05, 4.28, 0.42]}}, "run_times": ["r²SCAN relaxation in our DFT code (212 atoms): 49 s on 16 vCPUs (AMD EPYC).", "r²SCAN single point with a search for lower states in our DFT code, 5 runs (211 to 213 atoms): 124 to 337 s each on 16 vCPUs (AMD EPYC, AMD EPYC 9755, Intel Xeon).", "sketches of the reaction's routes from a model of springs: 3 s on 2 vCPUs (AMD EPYC).", "searches for saddles and their ends with a learned potential, and not DFT (213 atoms): 84 s on one shared H100.", "r²SCAN single point in our DFT code, 4 runs (213 atoms): 44 to 61 s each on 16 vCPUs (AMD EPYC, AMD EPYC 9755, Intel Xeon).", "r²SCAN relaxation of a reaction's end in our DFT code, 7 runs (211 to 213 atoms): 66 to 202 s each on 16 vCPUs (AMD EPYC, Intel Xeon).", "r²SCAN elastic band in our DFT code (213 atoms): 783 s on 16 vCPUs (AMD EPYC).", "HSE06 relaxation in our DFT code (212 atoms): 384 s on 16 vCPUs (AMD EPYC).", "HSE06 single point with a search for lower states in our DFT code (212 atoms): 36 s on one H100.", "HSE06 relaxation of a reaction's end in our DFT code, 2 runs (213 atoms): 434 to 655 s each on 16 vCPUs (AMD EPYC 9755, Intel Xeon).", "HSE06 elastic band in our DFT code (213 atoms): 2,567 s on 32 vCPUs (AMD EPYC 9755).", "HSE06 single point with a search for lower states in our DFT code, 3 runs (213 atoms): 516 to 644 s each on 32 vCPUs (AMD EPYC).", "HSE06 relaxation of a reaction's end in our DFT code (211 atoms): 19 s on one H200.", "HSE06 single point with a search for lower states in our DFT code (211 atoms): 31 s on one H200.", "HISS single point with a search for lower states in our DFT code, 3 runs (213 atoms): 500 to 678 s each on 32 vCPUs (AMD EPYC, Intel Xeon).", "HISS single point with a search for lower states in our DFT code, 2 runs (211 to 212 atoms): 56 to 61 s each on one H200.", "r²SCAN displacements of hydrogen in our DFT code, 3 runs (213 atoms): 251 to 374 s each on 16 vCPUs (AMD EPYC)."]}